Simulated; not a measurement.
{"formula": "LiAgI2", "space_group": "P3m1", "property": "orbital make-up of the electronic states", "method": {"name": "r²SCAN+rVV10, with Löwdin's projections of the states", "program": "our DFT code", "known_error": "In our tests on 61 crystals, our DFT code and VASP agreed within 0.05 eV on a centre and 1 point on a share nine times in ten, but another choice of orbitals often changes a share by 10 to 60% of itself, and typically moves a centre by 0.1 eV, or by 0.3 for an early metal's d and 0.7 for a metal's p."}, "notes": ["Our DFT code projects the states on free atoms' orbitals, made orthogonal by Löwdin's method, and our own script averages over energy, so counts and shares are approximate.", "A shell's centre is the mean energy of the middle 80% of its filled states, over all its element's atoms, and its marks are the means around their 10% and 90% points. Its count includes its share of the bonds, so a formally empty shell has one too.", "Energies are from the valence-band top, and states are counted down to −12 eV, or −17 for I 5p. A shell may have gaps between its marks, so its centre is a mean and needn't be a level. Weight in a distant band can pull a mark far out, and the centre too.", "The shares of the highest filled and the lowest empty state are means over any states that are degenerate with them. Those within 0.3 eV can differ, since a flatter band nearby can outweigh that state.", "These states are calculated without spin–orbit coupling, which would split I 5p.", "The remaining notes are on the crystal's structure and ground state.", "r²SCAN+rVV10 puts Cu's and Ag's filled d levels too high, so such a compound's gap is typically 1 to 2 eV too narrow, and can close.", "With spin–orbit coupling a gap in r²SCAN+rVV10 is usually too narrow, so it needn't be nearer the real one than the gap without."], "caution": "Some of these results are doubtful; see the notes after them.", "values": {"filled_shells": {"Ag 4d": {"electrons_per_atom": 9.9, "centre_eV": -2.81, "lower_mark_eV": -3.8, "upper_mark_eV": -1.1}, "I 5p": {"electrons_per_atom": 5.6, "centre_eV": -2.22, "lower_mark_eV": -3.7, "upper_mark_eV": -0.7}}, "shares_within_0.3_eV_of_the_valence_band_top_percent": {"I 5p": 69, "Ag 4d": 30, "the rest": 1}, "shares_within_0.3_eV_of_the_conduction_band_bottom_percent": {"I 5p": 8, "the rest": 91}, "shares_of_the_highest_filled_state_percent": {"I 5p": 70, "Ag 4d": 29, "the rest": 1}, "shares_of_the_lowest_empty_state_percent": {"I 5p": 5, "the rest": 95}}, "structure": {"cell": {"a": 4.559, "c": 7.412}, "sites": [["Li", "1a", 0, 0, 0], ["Ag", "1b", "1/3", "2/3", 0.4886], ["I", "1a", 0, 0, 0.6278], ["I", "1b", "1/3", "2/3", 0.1089]], "relaxed_in": "r²SCAN+rVV10", "starting_structure": "a calculated one, made by putting other elements into a structure from the Materials Project or the Crystallography Open Database and relaxing it with the learned potential PET-OMat"}, "ground_state": {"method": "r²SCAN+rVV10", "program": "our DFT code", "energy_above_hull_meV_per_atom": 15, "magnetic_order": "none"}, "notes_on_the_results": {"notes": ["The rest of the states lies in shells that aren't named, such as most elements' outer s, or in no orbital, as between the atoms. At the conduction-band bottom it is so large that the named shells are a poor description. Most metals' empty p shells aren't projected on, so their neighbours' counts and shares take in part of that weight."]}, "run_times": {"this_property": ["Our DFT code, r²SCAN+rVV10 single point with density of states (4 atoms, 196 k-points, 1,568-point k-mesh for the density of states): 62 s on 4 vCPUs (Intel Xeon)."]}}